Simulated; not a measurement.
{"step": "cyclo[CCHCH2CHCHCHCH2CH]* + O* → cyclo[CCCH2CHCHCHCH2CH]* + OH*", "face": "Rh(111)", "about": "Part of a network of reactions for the thermal atomic layer deposition of Rh on itself. The slab was cut from the crystal at rev-vdW-DF2's lattice (a = 3.811 Å), and is 6.6 Å thick, with its lowest 50% of atoms held. In rev-vdW-DF2's tests of this slab with Cl, CO and an adatom, a finer k-mesh than the energies' moved an energy of adsorption by up to 0.01 eV (0.6%), a wider cell (where the site was the same) by 0.04 eV (2.1%), and more held layers by 0.06 eV (3.0%), where the percentages are of those energies' mean size. The clean slab has no moment in rev-vdW-DF2, but r²SCAN+rVV10 has a magnetic state that is 3 meV an atom lower, which isn't used.", "method": "Plane-wave PAW DFT in our DFT code. rev-vdW-DF2 made the structures and vibrations, from starts that learned potentials proposed, and r²SCAN+rVV10, optB88-vdW and RPBE are single points on those structures. optB88-vdW is close kin to rev-vdW-DF2, so their agreement shows little, and RPBE has no dispersion, so it binds large fragments too weakly. A star marks what is adsorbed. Each fragment is alone in its cell on a clean face, where a film that grows is crowded and rough. Energies are electronic, with no zero-point energy unless they say so. The slab is Rh64, with its lowest 32 atoms held, in a cell of 1.01 nm² by 22.5 Å, with a dipole correction. Its k-mesh is 2×2 shifted for structures and 3×3 shifted for energies, which are extrapolated from a Gaussian smearing of 0.2 eV. Each energy had a search for lower electronic states. rev-vdW-DF2's also tested for a magnet, and the other methods have spin only where it found one. Wavenumbers are with the slab held still, so by the reduced mass the stretch of a bond to one of its atoms is too low, by up to about half where that atom is much the lighter. Reactants and products are each at their lowest found, and apart, from runs that aren't among those timed here. Atoms count as bonded within 1.22 times the sum of their covalent radii plus 0.1 Å, and hollows of different stacking aren't told apart.", "search": "The learned potential PET-MAD began 18 scans and 40 guesses with the bonds half made, and refined the lowest, which it also tried at 24 other places. Another learned potential climbed from 32 copies of the lowest tops. DFT tried 4 of the lowest paths, and a lower one may exist. Moves between sites and conformers are taken to be faster than the step. One calculator jumped between all these structures, which is the likely cause of any warning on its trajectory's energy.", "known_errors": ["Against 15 barriers of small molecules on Ru, Rh, Ir and NiAl, derived from measurements (three are those of functionals that match molecular beams, one of them RPBE), the mean absolute error was 0.41 eV (46% of the mean size) in rev-vdW-DF2, 0.50 (55%) in r²SCAN+rVV10, 0.35 (39%) in optB88-vdW and 0.16 (18%) in RPBE. On average rev-vdW-DF2 put the 7 from the gas 0.56 eV (77%) too low, the 5 splittings on the surface 0.29 eV (31%) too low and the 3 recombinations 0.28 eV (22%) too high. In rev-vdW-DF2, 29 differences between them of over 0.2 eV (0.87 on average) were 58% off, and 86% had the right sign. So rev-vdW-DF2 missed our pass mark (0.2 eV and 25%, with differences under 50% off and 85% right in sign). RPBE met it. Trends between faces are barely tested. No measured case had a halogen, a precursor or a large ligand, or was on Mo or a silicide.", "A random 162 steps were searched again on PET-MAD alone, about three times as hard and from another seed. In rev-vdW-DF2 its top was over 0.1 eV lower (about 14% of a typical barrier) in 24, and that much higher in 11. Only 10 of the lower ones were converged saddles that lead to the products, and those were at most 0.5 eV lower.", "As a test of the program alone, VASP made r²SCAN+rVV10 single points on the same structures for 1099 steps of smaller fragments without spin. Its barriers differed from our DFT code's by a mean 0.004 eV (0.6% of their mean size), and by at most 0.03."], "outcome": "The top is a saddle that was converged on DFT's forces, with a negative curvature along its mode. DFT relaxations from its two sides gave the structures before and after it. Those could stop at 0.05 eV/Å, so either may be a shelf and no true minimum.", "top_above_the_reactants_eV": {"rev-vdW-DF2": 1.32, "r²SCAN+rVV10": 1.43, "optB88-vdW": 1.35, "RPBE": 1.36, "range": "0.11 eV, 8% of their mean size (0.11 eV without RPBE)"}, "reaction_energy_eV": {"rev-vdW-DF2": 0.17, "r²SCAN+rVV10": 0.14, "optB88-vdW": 0.19, "RPBE": 0.22, "range": "0.08 eV, 44% of their mean size (0.05 eV without RPBE)", "signs": "agree"}, "rates": {"about": "By transition-state theory, at kT/h over the highest in free energy of the top and the two sides, with no tunnelling, diffusion or count of equivalent paths. Where two fragments meet, a constant is per site, and is to be multiplied by both coverages. The adsorbate's atoms vibrate harmonically on a rigid slab, with imaginary modes and those under 50 cm⁻¹ raised to that, which understates the entropy of what is loosely bound.", "°C": [200, 300, 400], "forward": {"rev-vdW-DF2_zero_point_change_to_the_top_eV": -0.15, "rev-vdW-DF2_prefactor_over_the_top_at_300_°C_per_s": "1.2e+13", "log10_rate_constant_per_s": {"rev-vdW-DF2": [0.6, 2.8, 4.4], "r²SCAN+rVV10": [-0.6, 1.9, 3.6], "optB88-vdW": [0.3, 2.6, 4.2], "RPBE": [0.1, 2.5, 4.1], "range": [1.2, 0.9, 0.8], "range_without_RPBE": [1.2, 0.9, 0.8]}}, "backward": {"rev-vdW-DF2_zero_point_change_to_the_top_eV": -0.13, "rev-vdW-DF2_prefactor_over_the_top_at_300_°C_per_s": "5.7e+12", "log10_rate_constant_per_s": {"rev-vdW-DF2": [1.8, 3.8, 5.1], "r²SCAN+rVV10": [0.4, 2.6, 4.1], "optB88-vdW": [1.8, 3.7, 5.1], "RPBE": [1.9, 3.8, 5.1], "range": [1.5, 1.2, 1.0], "range_without_RPBE": [1.4, 1.2, 1.0]}}}, "in_rev-vdW-DF2": {"apart": {"cyclo[CCHCH2CHCHCHCH2CH]*": "C to 3 Rh; C to 1 Rh (×5)", "O*": "O to 3 Rh", "cyclo[CCCH2CHCHCHCH2CH]*": "C to 2 Rh (×2); C to 1 Rh (×4)", "OH*": "O to 3 Rh"}, "along_the_path": {"before": {"eV_against_the_top_on_the_structures_mesh": -1.24, "parting_C16–H17_Å": 1.1, "forming_H17–O18_Å": 2.61, "bonded": "C to 3 Rh; C to 1 Rh (×5); O to 3 Rh"}, "top": {"eV_against_the_top_on_the_structures_mesh": 0.0, "parting_C16–H17_Å": 1.42, "forming_H17–O18_Å": 1.21, "bonded": "C to 3 Rh; C to 1 Rh (×5); O to 2 Rh"}, "after": {"eV_against_the_top_on_the_structures_mesh": -0.76, "parting_C16–H17_Å": 2.75, "forming_H17–O18_Å": 0.98, "bonded": "C to 2 Rh (×2); C to 1 Rh (×4); O to 2 Rh"}}, "at_the_top": {"bonds_to_the_slab_Å": {"C1–Rh(s)": [2.11, 2.24, 2.47], "C2–Rh(s)": [2.12], "C7–Rh(s)": [2.17], "C9–Rh(s)": [2.25], "C11–Rh(s)": [2.17], "C16–Rh(s)": [2.05], "O18–Rh(s)": [2.01, 2.05]}, "own_bonds_Å": {"C1–C2": 1.45, "C2–C4": 1.53, "C4–C7": 1.53, "C7–C9": 1.46, "C9–C11": 1.43, "C11–C13": 1.53, "C1–C16": 1.4, "C13–C16": 1.51, "H17–O18": 1.21}, "bader_charge_e": -0.92, "bader_charges_e": {"C1": -0.22, "C2": -0.08, "C4": 0.05, "C7": -0.08, "C9": -0.09, "C11": -0.08, "C13": 0.07, "C16": -0.23, "O18": -0.85}, "work_function_eV": {"clean": 5.43, "with_it": 4.52}, "d_band_centre_of_the_bonded_atoms_when_clean_eV": -1.77, "largest_move_of_a_slab_atom_Å": 0.18, "wavenumbers_cm-1": "1460i 89 140 155 212 242 271 292 295 349 365 388 412 414 487 509 561 594 655 686 726 780 810 820 849 867 906 941 983 995 1057 1106 1112 1156 1200 1215 1239 1266 1276 1317 1323 1365 1382 1401 1409 1421 2860 2869 2892 2905 2950 2957 2963 2991", "structure_Å": "C1 0.00 0.00 1.68; C2 1.38 0.24 2.03; H3 1.97 -0.68 2.20; C4 1.98 1.41 2.82; H5 1.54 1.44 3.83; H6 3.04 1.16 2.96; C7 1.95 2.83 2.23; H8 2.78 3.42 2.64; C9 0.73 3.61 2.17; H10 0.90 4.69 2.26; C11 -0.64 3.23 2.30; H12 -1.30 4.08 2.50; C13 -1.21 1.93 2.89; H14 -0.70 1.70 3.84; H15 -2.26 2.14 3.13; C16 -1.15 0.73 1.97; H17 -2.42 0.09 1.95; O18 -3.50 -0.36 1.62; Rh(s) -0.21 -1.45 0.16; Rh(s) -1.51 0.93 -0.03; Rh(s) 1.23 0.82 0.00; Rh(s) 2.50 3.15 0.15; Rh(s) -0.23 3.25 0.17; Rh(s) -2.93 -1.49 0.06; Rh(s) -4.23 0.84 0.12"}}, "run_times": ["a search for a fragment's poses with the learned potential PET-MAD (81 atoms): 401 s on 16 vCPUs (AMD EPYC).", "a search for a step's saddles with the learned potential PET-MAD (82 atoms): 1,212 s on 16 vCPUs (AMD EPYC).", "rev-vdW-DF2 search for a saddle and its ends in our DFT code, with the learned potential PET-MAD choosing the steps, 2 runs (82 atoms): 663 to 971 s each on 16 vCPUs (AMD EPYC).", "rev-vdW-DF2 relaxation of a slab in our DFT code (64 atoms): 27 s on 16 vCPUs (AMD EPYC).", "rev-vdW-DF2 single point on a slab in our DFT code, with a search for lower electronic states, 3 runs (64 to 82 atoms): 21 to 367 s each on 16 vCPUs (AMD EPYC).", "r²SCAN+rVV10 single point on a slab in our DFT code, with a search for lower electronic states, 2 runs (64 to 82 atoms): 103 to 215 s each on 16 vCPUs (AMD EPYC).", "optB88-vdW single point on a slab in our DFT code, with a search for lower electronic states, 2 runs (64 to 82 atoms): 43 to 83 s each on 16 vCPUs (AMD EPYC).", "RPBE single point on a slab in our DFT code, with a search for lower electronic states, 2 runs (64 to 82 atoms): 26 to 57 s each on 16 vCPUs (AMD EPYC).", "searches for saddles and their ends with a learned potential, and not DFT (82 atoms): 13 s on one shared H100.", "rev-vdW-DF2 force constants of an adsorbate by finite differences in our DFT code, 3 runs (82 atoms): 625 to 725 s each on 16 vCPUs (AMD EPYC)."]}